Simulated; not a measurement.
{"formula": "Na2CuFeO4", "space_group": "P2/m", "property": "band gap", "method": {"name": "HSE06, without phonons or spin–orbit coupling", "program": "dft", "known_error": "In our tests on 44 magnetic insulators of 3d metals, HSE06 missed the measured gap, mostly an edge of absorption, by 0.7 eV on average, and was usually too wide."}, "notes": ["Whether the gap is direct is judged in the zone of the magnetic cell, which is twice as large as the crystal's primitive cell and folds its bands.", "The remaining notes are on the crystal's structure and ground state.", "r²SCAN binds monovalent Cu in oxides too weakly against divalent Cu and the metal, by about 0.1 eV for each Cu atom in our test against measurement. So it makes Cu₂O unstable against CuO and Cu, though the real one is stable.", "r²SCAN+U can choose the wrong magnetic order, or give one to a crystal that really has none."], "values": {"band_gap_eV": 1.8, "gap_type": "indirect", "least_direct_gap_eV": 1.88, "sizes_of_the_largest_moments_within_atomic_spheres_μB": {"Fe": 4.05, "Cu": 1.05, "O": 0.42}}, "structure": {"cell": {"a": 5.185, "b": 3.004, "c": 5.589, "beta": 108.19}, "sites": [["Na", "1a", 0, 0, 0], ["Na", "1e", 0.5, 0.5, 0], ["Cu", "1f", 0, 0.5, 0.5], ["Fe", "1g", 0.5, 0, 0.5], ["O", "2m", 0.2312, 0, 0.7012], ["O", "2n", 0.2642, 0.5, 0.2955]], "relaxed_in": "r²SCAN+U (U = 2.5 eV on Fe)", "starting_structure": "a calculated one, made by putting other elements into a structure from the Materials Project or the Crystallography Open Database and relaxing it with the learned potential PET-OMat"}, "ground_state": {"method": "r²SCAN+U", "program": "dft", "energy_above_hull_meV_per_atom": 30, "band_gap_eV": 0.64, "magnetic_order": "antiferromagnetic"}, "run_times": {"this_property": ["HSE06 single point with band energies (16 atoms, 40 k-points, bands at 7 k-points, spin-polarised): 29 s on 16 vCPUs (AMD EPYC)."]}}